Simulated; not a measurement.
{"formula": "Ti6VGa", "space_group": "Amm2", "property": "Bader charges", "method": {"name": "r²SCAN, with Bader's analysis of the density", "program": "our DFT code", "known_error": "In our tests on over 100 crystals, our DFT code's and VASP's mean charges of an element differed by 0.01 e in the median, and by about 0.3 e at most, in perchlorates, where our DFT code's match a calculation with all the electrons."}, "notes": ["Sites are numbered by element in the order of the structure's list, and are given only where an element's atoms differ by 0.05 e or more.", "A Bader charge is not an oxidation state: in a salt it's usually smaller, and in an alloy it also counts how the atoms share the space.", "Our own script averages the atoms' charges, and gives any maximum of the density on a bond between two like atoms of a non-metal or metalloid to those atoms.", "Electrons between the atoms, as in an electride, count as an atom's unless the density has a maximum there.", "The remaining notes are on the crystal's structure and ground state.", "r²SCAN can give a metal moments that are too large, or that the real one lacks, and can choose the wrong order."], "caution": "The crystal's structure or ground state is in some doubt; see the notes after the results.", "values": {"mean_charges_e": {"Ti": 0.45, "V": -1.0, "Ga": -1.68}, "charges_of_unlike_sites_e": {"Ti1": 0.31, "Ti2": 0.28, "Ti3": 0.53, "Ti4": 0.52}, "mean_basin_volumes_Å3": {"Ti": 15.0, "V": 20.9, "Ga": 23.7}}, "structure": {"cell": {"a": 4.558, "b": 6.411, "c": 9.198}, "sites": [["Ti", "2a", 0, 0, 0], ["Ti", "2b", 0.5, 0, 0.253], ["Ti", "4d", 0, 0.2492, 0.7465], ["Ti", "4e", 0.5, 0.2378, 0.5072], ["V", "2a", 0, 0, 0.4921], ["Ga", "2b", 0.5, 0, 0.7642]], "relaxed_in": "r²SCAN", "starting_structure": "a calculated one from the Alexandria database"}, "ground_state": {"method": "r²SCAN", "program": "our DFT code", "energy_above_hull_meV_per_atom": 45, "magnetic_order": "antiferromagnetic"}, "notes_on_the_results": {"notes": ["The remaining notes are on the crystal's structure and ground state.", "The crystal's relaxation began in space group P-6m2 with 8 atoms in the primitive cell, and didn't keep that symmetry.", "Against the structure on which the magnetic orders were first compared, the lowest one's relaxation strains the crystal by up to 10.3% and shifts atoms by up to 0.44 Å."]}, "run_times": {"this_property": ["Our DFT code, r²SCAN single point with Bader charges (16 atoms, 320 k-points, spin-polarised): 80 s on 16 vCPUs (AMD EPYC)."]}}